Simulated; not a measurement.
{"formula": "LaIrAl4Si2", "space_group": "P4/mmm", "property": "relaxed structure and formation energy", "method": {"name": "r²SCAN", "program": "dft", "known_error": "On alloys and other crystals with few anions or none in our tests, it missed measured formation enthalpies by 0.05 eV per atom and volumes by 1.5% on average. Its competing phases and elements may have used one too. Put on one zero, their energies agreed within 0.13 meV per atom in nine of ten, but about one magnetic run in fifty ended in another state."}, "notes": ["A learned potential took the relaxation's first steps, and DFT finished it. No distortion of lower symmetry was looked for, except any that an order of spins or orbitals brings, so the crystal may be unstable against one.", "The values with spin–orbit coupling rest on a further run, with no atom moved. All the others leave it out.", "The hull is built from a list of measured and predicted phases of these elements, in the same method. Most of those were relaxed by a learned potential and then loosely by DFT, which in a few left the potential's cell as it was.", "In our tests the cohesive energies of 22 transition metals missed by 0.4 eV per atom on average, and a compound carries its elements' errors in proportion.", "The states at the Fermi level are averaged over about 0.1 eV.", "The formation energy is relative to double hcp La, fcc Ir, fcc Al and diamond Si.", "Our list of phases has no other structure of this formula, so none was compared."], "values": {"formation_energy_eV_per_atom": -0.716, "energy_above_hull_meV_per_atom": 0, "cohesive_energy_eV_per_atom": 5.06, "band_gap_eV": 0.0, "states_at_fermi_level_per_eV_per_atom": 0.28, "unenhanced_sommerfeld_coefficient_mJ_per_K2_per_mol_of_atoms": 0.66, "density_g_per_cm3": 5.62, "volume_Å3_per_atom": 18.28, "magnetic_order": "none", "formation_energy_with_spin_orbit_eV_per_atom": -0.714, "band_gap_with_spin_orbit_eV": 0.0, "states_at_fermi_level_with_spin_orbit_per_eV_per_atom": 0.28, "dimensions_of_bonding": 3, "is_polar": false, "nearest_neighbours_Å": {"Si–Si": 2.31, "Ir–Al": 2.51, "La–Si": 3.23}, "neighbours": {"La": "8 Si at 3.23 Å and 8 Al at 3.44 Å", "Ir": "8 Al at 2.51 Å [cube]", "Al": "2 Ir at 2.51 Å, 2 Si at 2.63 Å, 5 Al (1 at 2.67 and 4 at 3.01 Å) and 2 La at 3.44 Å", "Si": "1 Si at 2.31 Å, 4 Al at 2.63 Å and 4 La at 3.23 Å"}, "lowest_mixture_of_other_formulas": [{"formula": "IrAl3", "space_group": "P6_3/mmc", "share_of_atoms": 0.5, "formation_energy_eV_per_atom": -0.742, "structure_is_from": "the Materials Project"}, {"formula": "LaAlSi2", "space_group": "P-3m1", "share_of_atoms": 0.5, "formation_energy_eV_per_atom": -0.564, "structure_is_from": "the Materials Project"}], "energy_above_that_mixture_meV_per_atom": -63}, "structure": {"cell": {"a": 4.261, "c": 8.056}, "sites": [["La", "1a", 0, 0, 0], ["Ir", "1b", 0, 0, 0.5], ["Al", "4i", 0, 0.5, 0.3345], ["Si", "2h", 0.5, 0.5, 0.1435]], "relaxed_in": "r²SCAN", "before_relaxation": {"source": "a guess, made by putting other elements into another crystal's structure, and relaxing or resizing it with learned potentials", "space_group": "P4/mmm", "cell": {"a": 4.246, "c": 7.994}, "sites": [["La", "1a", 0, 0, 0], ["Ir", "1b", 0, 0, 0.5], ["Al", "4i", 0, 0.5, 0.3329], ["Si", "2h", 0.5, 0.5, 0.1439]]}}, "notes_on_the_results": {"notes": ["The relaxed crystal is itself among the listed phases, one built by analogy with a form of CeIrAl₄Si₂.", "No moments survive from a start with parallel spins.", "It has no gap, as the valence and conduction bands overlap, by at least 0.64 eV.", "With spin–orbit coupling it has no gap, as the valence and conduction bands overlap by at least 0.58 eV. Without it there is none, as they overlap by at least 0.64 eV. The two overlaps come from different k-points, so a change in them needn't all be the coupling's."]}, "run_times": {"relaxation_and_ground_state": ["The learned potential PET-MAD, first guess at the structure, which DFT may not use (8 atoms): 11 s on 4 vCPUs (Intel Xeon).", "r²SCAN single point, 4 runs (8 atoms): from 8 s (64 k-points, spin-polarised) to 10 s (576 k-points) on 4 vCPUs (AMD EPYC), summing to 34 s.", "r²SCAN relaxation (8 atoms, 294 k-points, 6 steps): 14 s on 4 vCPUs (AMD EPYC).", "r²SCAN relaxation (8 atoms, 576 k-points, 5 steps): 13 s on 16 vCPUs (AMD EPYC).", "r²SCAN single point with band energies, 3 runs (8 atoms, 294 k-points): from 10 s (bands at 35 k-points) to 14 s (bands at 158 k-points) on 4 vCPUs (AMD EPYC), summing to 34 s.", "r²SCAN single point with band energies (8 atoms, 294 k-points, bands at 471 k-points): 15 s on 16 vCPUs (AMD EPYC).", "r²SCAN single point with density of states (8 atoms, 128 k-points, 1,024-point k-mesh for the density of states): 15 s on 4 vCPUs (AMD EPYC).", "r²SCAN+SOC single point with density of states (8 atoms, 128 k-points, 1,024-point k-mesh for the density of states): 14 s on 16 vCPUs (AMD EPYC).", "r²SCAN+SOC single point with band energies (8 atoms, 128 k-points, bands at 13 k-points): 20 s on 4 vCPUs (AMD EPYC).", "Together these used 20 vCPU-minutes."]}}